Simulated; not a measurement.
{"formula": "Cu2O(SO4)", "space_group": "C2/m", "property": "a structure, formation energy and energy above competing phases from up to four learned potentials", "method": {"name": "a look by learned potentials, starting from the crystal as relaxed in r²SCAN", "program": "UPET 0.3.1; MACE 0.3.16; ASE 3.30", "run_in": "the learned potential PET-OMATPES", "as_run": ["Learned potentials relaxed the crystal again, with its symmetry kept, so the structure and all values here come from their relaxations and not from DFT's. They give no moments and no gap. This is PET-OMATPES's structure."], "in_general": "Up to four learned potentials, and not DFT, relax the crystal, its elements and its likeliest competing phases: PET-MAD 1.6 and PET-OMATPES, which learned r²SCAN, and PET-OMat and MACE-MPA-0, which learned PBE. The first that suits it gives the values. None has dispersion or tells magnetic orders apart. For nine in ten dense, nonmagnetic crystals, volume was within 1% of r²SCAN's, and energy above competing phases within 25 meV per atom. ASE relaxes each structure, and our own scripts compare their energies. A gas is taken as a solid, with a fixed correction to r²SCAN's gas in the potentials that learned that functional."}, "notes": ["potential | learned from | space group | volume (Å³ per atom) | formation energy (eV per atom) | height above the lowest mixture (meV per atom)", "Fixed settings of the potentials' relaxations of a crystal and its competing phases, unless a run says otherwise: BFGS moves the atoms and the cell together, in steps of up to 0.15 Å, until the forces are under 0.003 eV/Å or ten energies in a row lie within 0.04 meV per atom. It stops after 300 steps, or fewer in a cell of over 20 atoms, and has then settled only if its energy moved by under 2 meV per atom in the last fifth of those steps."], "caution": "Some of these results are doubtful; see the notes after them.", "values": {"volume_in_a_learned_potential_at_its_own_relaxed_structure_in_Å³_per_atom": 11.83, "formation_energy_in_a_learned_potential_at_its_own_relaxed_structures_in_eV_per_atom": -1.084, "energy_above_competing_phases_in_a_learned_potential_at_its_own_relaxed_structures_in_meV_per_atom": 15}, "structure": {"cell": {"a": 9.352, "b": 6.302, "c": 7.67, "beta": 122.55}, "sites": [["Cu", "4e", 0.25, 0.25, 0], ["Cu", "4i", 0.0723, 0, 0.2183], ["S", "4i", 0.4014, 0, 0.6842], ["O", "4i", 0.1505, 0, 0.0214], ["O", "4i", 0.2975, 0, 0.4571], ["O", "4i", 0.3012, 0, 0.7782], ["O", "8j", 0.0137, 0.3076, 0.7494]], "relaxed_in": "r²SCAN", "starting_structure": "a measured one from the Crystallography Open Database"}, "notes_on_the_results": {"notes": ["Learned potentials relaxed the crystal again, with its symmetry kept, so the structure and all values here come from their relaxations and not from DFT's. They give no moments and no gap. This is PET-OMATPES's structure.", "Relaxed Cu₂O(SO₄): space group C2/m, 16 atoms in the primitive cell, 11.83 Å³ per atom, 4.20 g/cm³", "{\"group\": \"C2/m\", \"cell\": {\"a\": 9.318, \"b\": 6.29, \"c\": 7.648, \"beta\": 122.38}, \"sites\": [[\"Cu\", \"4e\", 0.25, 0.25, 0], [\"Cu\", \"4i\", 0.0731, 0, 0.2187], [\"S\", \"4i\", 0.4051, 0, 0.6863], [\"O\", \"4i\", 0.1494, 0, 0.0216], [\"O\", \"4i\", 0.296, 0, 0.4603], [\"O\", \"4i\", 0.3103, 0, 0.7875], [\"O\", \"8j\", 0.0168, 0.3077, 0.7466]]}", "Neighbours: Cu1 has 6 O (2 at 1.88, 2 at 2.02 and 2 at 2.53 Å) [CuO₆ octahedron, uneven bonds, angles 80 to 100°]. Cu2 has 5 O (2 at 1.90, 1 at 1.98 and 2 at 2.18 Å) [distorted CuO₅ trigonal bipyramid]. S has 4 O (1 at 1.45, 1 at 1.46 and 2 at 1.50 Å). O1 has 4 Cu (2 at 1.88, 1 at 1.90 and 1 at 1.98 Å). O2 has 1 S at 1.46 Å and 1 Cu at 1.90 Å (S–O–Cu 149°). O3 has 1 S at 1.45 Å and 2 Cu at 2.53 Å. O4 has 1 S at 1.50 Å and 2 Cu at 2.02 and 2.18 Å. The shortest Cu–Cu distance is 2.86 Å.", "PET-OMATPES | r²SCAN | C2/m | 11.83 | −1.084 | 15", "PET-OMat | PBE | C2/m | 12.47 | −0.916 | 24", "MACE-MPA-0 | PBE | C2/m | 12.50 | −0.867 | 20", "Each potential's energies are on its own scale. It relaxed the elements too, and the listed phases that were likeliest to compete: 6 compounds of other formulas. In PET-OMATPES the energy above these competing phases is 15 meV per atom, which is the height above the mixture.", "PET-MAD is left out, since it learned from calculations without spin. Given the above, the following numbers count as no result, and can be far off. PET-MAD gave a volume of 11.93 Å³ per atom, a formation energy of −1.023 eV per atom and a height of 22 meV per atom above the lowest mixture.", "In PET-OMATPES and PET-MAD, the lowest mixture is 75% CuSO₄ (from the Materials Project, space group Pnma) and 25% CuO (from the Materials Project, space group P4_2/mmc), by atoms. In PET-OMat and MACE-MPA-0, it is 75% CuSO₄ (from Alexandria, space group C2/c) and 25% CuO (from the Materials Project, space group P4_2/mmc, relaxed from C2/c), by atoms.", "Relaxing the crystal took 26 steps in PET-OMATPES (from PET-MAD's result), 31 steps in PET-OMat and 30 steps in MACE-MPA-0."]}, "run_times": {"this_calculation": ["The learned potentials MACE-MPA-0, PET-MAD, PET-OMat and PET-OMATPES, relaxation in each, 12 runs: from 18 s (4 atoms) to 1.9 min (32 atoms) on 4 vCPUs, summing to 9.2 min."]}}